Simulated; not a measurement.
{"series": "Loss of Br from InBrZ2 as a radical, in the gas", "what_changes": "the ligand Z, which stays", "about": "These values are gathered from the members' own records, and the series may have further members that aren't given here. A pair of members is compared in the methods that have both. The methods disagree on it if two put it in opposite orders, each by more than any stated margin, and it's otherwise too close to tell if one is within that margin. Signs are counted likewise. A percentage is null where the mean size is within the margin. Agreement between methods doesn't show that they're right.", "quantities": [{"quantity": "the reaction's enthalpy at 298 K, in kJ/mol", "methods_and_checks": ["Single points, in Gaussian bases, on PBE0-D3(BJ) structures, with shared vibrational and spin–orbit terms. CCSD(T) is in a triple-zeta basis, with MP2's correction to quadruple zeta. A member may never have been made. The check that follows covers only the members that are marked as within it. On 36 measured main-group bond enthalpies (nearly all to H, halogens or alkyls, and none of them to Ga or In), ωB97M-V is off by a mean of 10 kJ/mol (3.1%), and passes the marks that were set beforehand."], "members": [{"member": "InH2Br (Z = H)", "ωB97M-V": 353.2, "PBE0-D3(BJ)": 356.3, "r²SCAN-D4": 357.6, "ωB97M(2)": 361.6, "CCSD(T)": 358.6}, {"member": "InMe2Br (Z = Me)", "ωB97M-V": 363.8, "PBE0-D3(BJ)": 366.6, "r²SCAN-D4": 367.4, "ωB97M(2)": 372.4, "CCSD(T)": 369.5}, {"member": "InCl2Br (Z = Cl)", "ωB97M-V": 304.1, "PBE0-D3(BJ)": 304.8, "r²SCAN-D4": 305.4, "ωB97M(2)": 313.2, "CCSD(T)": 309.4}, {"member": "InBr3 (Z = Br)", "ωB97M-V": 300.7, "PBE0-D3(BJ)": 301.2, "r²SCAN-D4": 302.1, "ωB97M(2)": 310.7, "CCSD(T)": 306.2}], "agreement": {"margin": 4.0, "all methods": {"on_each_member's_sign": {"agree": 4, "disagree": 0}, "on_each_pair's_order": {"agree": 5, "disagree": 0, "too_close_to_tell": 1}}, "PBE0-D3(BJ) against ωB97M-V": {"on_each_member's_sign": {"agree": 4, "disagree": 0}, "on_each_pair's_order": {"agree": 5, "disagree": 0, "too_close_to_tell": 1}, "mean_difference": 1.78, "mean_absolute_difference_as_percent_of_the_mean_size": 0.5, "mean_absolute_difference_in_changes_between_members_as_percent_of_their_mean_size": 4.2}, "r²SCAN-D4 against ωB97M-V": {"on_each_member's_sign": {"agree": 4, "disagree": 0}, "on_each_pair's_order": {"agree": 5, "disagree": 0, "too_close_to_tell": 1}, "mean_difference": 2.67, "mean_absolute_difference_as_percent_of_the_mean_size": 0.8, "mean_absolute_difference_in_changes_between_members_as_percent_of_their_mean_size": 4.8}, "ωB97M(2) against ωB97M-V": {"on_each_member's_sign": {"agree": 4, "disagree": 0}, "on_each_pair's_order": {"agree": 5, "disagree": 0, "too_close_to_tell": 1}, "mean_difference": 9.02, "mean_absolute_difference_as_percent_of_the_mean_size": 2.7, "mean_absolute_difference_in_changes_between_members_as_percent_of_their_mean_size": 2.2}, "CCSD(T) against ωB97M-V": {"on_each_member's_sign": {"agree": 4, "disagree": 0}, "on_each_pair's_order": {"agree": 5, "disagree": 0, "too_close_to_tell": 1}, "mean_difference": 5.47, "mean_absolute_difference_as_percent_of_the_mean_size": 1.7, "mean_absolute_difference_in_changes_between_members_as_percent_of_their_mean_size": 0.5}}}, {"quantity": "the length of the bond that breaks, in Å", "methods_and_checks": ["Relaxed in PBE0-D3(BJ), in the DFT code. On 33 measured gas-phase bond lengths, PBE0-D3(BJ) is off by a mean of 0.009 Å (0.5%), and passes the marks that were set beforehand."], "members": [{"member": "InH2Br (Z = H)", "PBE0-D3(BJ)": 2.481}, {"member": "InMe2Br (Z = Me)", "PBE0-D3(BJ)": 2.512}, {"member": "InCl2Br (Z = Cl)", "PBE0-D3(BJ)": 2.428}, {"member": "InBr3 (Z = Br)", "PBE0-D3(BJ)": 2.436}]}]}